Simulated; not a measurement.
{"formula": "Sc2In", "space_group": "P6_3/mmc", "property": "relaxed structure and formation energy", "method": {"name": "r²SCAN", "program": "dft", "known_error": "On alloys and other crystals with few anions or none in our tests, it missed measured formation enthalpies by 0.05 eV per atom and volumes by 1.5% on average. Its competing phases and elements may have used one too. Put on one zero, their energies agreed within 0.13 meV per atom in nine of ten, but about one magnetic run in fifty ended in another state."}, "notes": ["A learned potential took the relaxation's first steps, and DFT finished it. No distortion of lower symmetry was looked for, except any that an order of spins or orbitals brings, so the crystal may be unstable against one.", "The hull is built from a list of measured and predicted phases of these elements, in the same method. Most of those were relaxed by a learned potential and then loosely by DFT, which in a few left the potential's cell as it was.", "In our tests the cohesive energies of 22 transition metals missed by 0.4 eV per atom on average, and a compound carries its elements' errors in proportion.", "The states at the Fermi level are averaged over about 0.1 eV.", "A label such as Sc1 counts that element's sites, in the structure's order.", "The formation energy is relative to hcp Sc (ferromagnetic in r²SCAN, unlike the real metal; the moments lower that metal by about 40 meV per Sc atom) and tetragonal In.", "Our list of phases has no other structure of this formula, so none was compared.", "r²SCAN can give a metal moments that are too large, or that the real one lacks, and can choose the wrong order."], "caution": "Some of these results are doubtful; see the notes after them.", "values": {"formation_energy_eV_per_atom": -0.477, "energy_above_hull_meV_per_atom": 0, "cohesive_energy_eV_per_atom": 3.96, "band_gap_eV": 0.0, "states_at_fermi_level_per_eV_per_atom": 0.88, "unenhanced_sommerfeld_coefficient_mJ_per_K2_per_mol_of_atoms": 2.07, "density_g_per_cm3": 4.92, "volume_Å3_per_atom": 23.02, "magnetic_order": "ferromagnetic", "kind_of_order_is_decided_in_this_method": false, "net_moment_μB_per_formula_unit": 0.94, "dimensions_of_bonding": 3, "is_polar": false, "nearest_neighbours_Å": {"Sc–In": 2.91, "Sc–Sc": 3.15}, "neighbours": {"Sc1": "8 Sc (2 at 3.15 and 6 at 3.30 Å) and 6 In at 3.30 Å", "Sc2": "5 In (3 at 2.91 and 2 at 3.15 Å) and 6 Sc at 3.30 Å", "In": "11 Sc (3 at 2.91, 2 at 3.15 and 6 at 3.30 Å)"}, "lowest_mixture_of_other_formulas": [{"formula": "Sc7In3", "space_group": "Immm", "share_of_atoms": 0.833, "formation_energy_eV_per_atom": -0.424, "structure_is_from": "Alexandria"}, {"formula": "ScIn", "space_group": "P4/mmm", "share_of_atoms": 0.167, "formation_energy_eV_per_atom": -0.556, "structure_is_from": "the Materials Project"}], "energy_above_that_mixture_meV_per_atom": -31}, "structure": {"cell": {"a": 5.034, "c": 6.296}, "sites": [["Sc", "2a", 0, 0, 0], ["Sc", "2c", "1/3", "2/3", 0.25], ["In", "2d", "1/3", "2/3", 0.75]], "relaxed_in": "r²SCAN", "before_relaxation": {"source": "a calculated one from the Materials Project", "space_group": "P6_3/mmc", "cell": {"a": 5.043, "c": 6.302}, "sites": [["Sc", "2a", 0, 0, 0], ["Sc", "2c", "1/3", "2/3", 0.25], ["In", "2d", "1/3", "2/3", 0.75]]}}, "notes_on_the_results": {"notes": ["The relaxed crystal is itself among the listed phases, one from the Materials Project, and the Materials Project or the COD lists a sample in its space group.", "The magnetic order is undecided, since the lowest states are too close to rank with confidence."]}, "run_times": {"relaxation_and_ground_state": ["r²SCAN single point, 7 runs (6 atoms): from 7 s (100 k-points, spin-polarised) to 25 s (1,152 k-points, spin-polarised) on 4 vCPUs (AMD EPYC), summing to 95 s.", "r²SCAN single point, 5 runs (spin-polarised): from 11 s (12 atoms, 224 k-points, light settings) to 62 s (24 atoms, 288 k-points) on 16 vCPUs (AMD EPYC), summing to 2.3 min.", "r²SCAN relaxation, 2 runs (spin-polarised): 10 s (6 atoms, 384 k-points, 5 steps) and 46 s (24 atoms, 80 k-points, 6 steps) on 16 vCPUs (AMD EPYC).", "r²SCAN single point, 2 runs (6 atoms, 448 k-points, spin-polarised, light settings): 25 to 45 s each on 4 vCPUs (AMD EPYC).", "r²SCAN single point (12 atoms, 224 k-points, spin-polarised, light settings): 42 s on 16 vCPUs (AMD EPYC).", "r²SCAN single point with band energies (6 atoms, 1,152 k-points, bands at 150 k-points, spin-polarised): 13 s on 16 vCPUs (AMD EPYC).", "Together these used 77 vCPU-minutes."]}}